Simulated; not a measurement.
{"formula": "NbV3W2", "space_group": "Cmmm", "property": "relaxed structure and formation energy", "method": {"name": "r²SCAN", "program": "dft", "known_error": "On alloys and other crystals with few anions or none in our tests, it missed measured formation enthalpies by 0.05 eV per atom and volumes by 1.5% on average. Its competing phases and elements may have used any of our builds. Put on one zero, their energies agreed within 0.13 meV per atom in nine of ten, but about one magnetic run in fifty ended in another state."}, "notes": ["A learned potential took the relaxation's first steps, and DFT finished it. No distortion of lower symmetry was looked for, except any that an order of spins or orbitals brings, so the crystal may be unstable against one.", "The values with spin–orbit coupling rest on a further run, with no atom moved. All the others leave it out.", "The hull is built from a list of measured and predicted phases of these elements, in the same method. Most of those were relaxed by a learned potential and then loosely by DFT, which in a few left the potential's cell as it was.", "In our tests the cohesive energies of 22 transition metals missed by 0.4 eV per atom on average, and a compound carries its elements' errors in proportion.", "The states at the Fermi level are averaged over about 0.1 eV.", "A label such as V1 counts that element's sites, in the structure's order.", "The formation energy is relative to bcc Nb, bcc V and bcc W.", "Our list of phases has no other structure of this formula, so none was compared."], "values": {"formation_energy_eV_per_atom": -0.026, "energy_above_hull_meV_per_atom": 62, "cohesive_energy_eV_per_atom": 6.09, "band_gap_eV": 0.0, "states_at_fermi_level_per_eV_per_atom": 1.2, "unenhanced_sommerfeld_coefficient_mJ_per_K2_per_mol_of_atoms": 2.84, "density_g_per_cm3": 11.47, "volume_Å3_per_atom": 14.8, "magnetic_order": "none", "formation_energy_with_spin_orbit_eV_per_atom": -0.02, "band_gap_with_spin_orbit_eV": 0.0, "states_at_fermi_level_with_spin_orbit_per_eV_per_atom": 1.19, "dimensions_of_bonding": 3, "is_polar": false, "nearest_neighbours_Å": {"V–W": 2.64, "Nb–V": 2.69}, "neighbours": {"Nb": "8 V (2 at 2.69, 4 at 2.70 and 2 at 2.74 Å), 4 W (2 at 3.08 and 2 at 3.11 Å) and 2 Nb at 3.11 Å", "V1": "6 W (2 at 2.66, 2 at 2.67 and 2 at 2.69 Å), 2 Nb at 2.69 Å and 6 V (1 at 3.04, 4 at 3.07 and 1 at 3.17 Å)", "V2": "5 W (1 at 2.64, 2 at 2.65 and 2 at 2.68 Å), 3 Nb (2 at 2.70 and 1 at 2.74 Å) and 6 V at 3.03 to 3.18 Å", "W1": "8 V (4 at 2.68 and 4 at 2.69 Å), 4 Nb at 3.08 Å and 2 W at 3.11 Å", "W2": "8 V (4 at 2.64 and 4 at 2.66 Å) and 6 W (4 at 3.09 and 2 at 3.11 Å)", "W3": "8 V (4 at 2.65, 2 at 2.67 and 2 at 2.68 Å), 4 W (2 at 3.08 and 2 at 3.09 Å) and 2 Nb at 3.11 Å"}, "lowest_mixture_of_other_formulas": [{"formula": "V4W5", "space_group": "C2/m", "share_of_atoms": 0.429, "formation_energy_eV_per_atom": -0.09, "structure_is_from": "OQMD"}, {"formula": "Nb2V3W", "space_group": "R-3m", "share_of_atoms": 0.429, "formation_energy_eV_per_atom": -0.089, "structure_is_from": "Alexandria"}, {"formula": "NbV4W", "space_group": "F-43m", "share_of_atoms": 0.143, "formation_energy_eV_per_atom": -0.08, "structure_is_from": "OQMD"}], "energy_above_that_mixture_meV_per_atom": 62}, "structure": {"cell": {"a": 4.356, "b": 13.13, "c": 6.212}, "sites": [["Nb", "4i", 0, 0.1656, 0], ["V", "4k", 0, 0, 0.2552], ["V", "8n", 0, 0.3354, 0.2563], ["W", "2b", 0.5, 0, 0], ["W", "2c", 0.5, 0, 0.5], ["W", "4j", 0, 0.1668, 0.5]], "relaxed_in": "r²SCAN", "before_relaxation": {"source": "a calculated one from the Alexandria database", "space_group": "Cmmm", "cell": {"a": 4.379, "b": 13.238, "c": 6.239}, "sites": [["Nb", "4i", 0, 0.1658, 0], ["V", "4k", 0, 0, 0.2551], ["V", "8n", 0, 0.3353, 0.256], ["W", "2b", 0.5, 0, 0], ["W", "2c", 0.5, 0, 0.5], ["W", "4j", 0, 0.1668, 0.5]]}}, "notes_on_the_results": {"notes": ["No lower state came from starting with parallel or opposed spins."]}, "run_times": {"relaxation_and_ground_state": ["The learned potential PET-OMat, first guess at the structure, which DFT may not use (12 atoms): 8 s on 4 vCPUs (AMD EPYC).", "r²SCAN single point, 11 runs (12 atoms): from 8 s (200 k-points, light settings) to 53 s (200 k-points, spin-polarised, light settings) on 4 vCPUs, summing to 5.2 min.", "r²SCAN single point, 2 runs (spin-polarised, light settings): 24 s (12 atoms, 200 k-points) and 31 s (24 atoms, 96 k-points) on 16 vCPUs (Intel Xeon).", "r²SCAN relaxation, 2 runs (12 atoms): 8 s (192 k-points, 5 steps) and 10 s (480 k-points, 4 steps) on 16 vCPUs.", "r²SCAN single point with band energies (12 atoms, 270 k-points, bands at 204 k-points): 23 s on 16 vCPUs (Intel Xeon).", "r²SCAN single point with density of states (12 atoms, 144 k-points, 1,152-point k-mesh for the density of states): 13 s on 16 vCPUs (Intel Xeon).", "r²SCAN+SOC single point with density of states (12 atoms, 144 k-points, 1,152-point k-mesh for the density of states): 38 s on 16 vCPUs (Intel Xeon).", "Together these used 61 vCPU-minutes."]}}